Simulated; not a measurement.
{"formula": "Ca8Ir2Pd", "space_group": "Cm", "property": "plasma frequency and Fermi velocity", "method": {"name": "r²SCAN", "program": "The DFT code and BoltzTraP2 26.3.1", "known_error": "In our tests on 28 metals, its plasma frequencies missed the measured ones by 13% in the median and were mostly too high, most of all in the magnets Fe and FeSn, at 1.7 and 2.6 times the measured."}, "notes": ["BoltzTraP2 interpolated the bands from 534 irreducible k-points. The sums over the Fermi surface are at 300 K, without spin–orbit coupling. The plasma frequency is Drude's, unscreened. All electrons are taken to have one mean free path λ, which isn't calculated. Correlations that make electrons heavier are left out."], "values": {"plasma_frequency_eV": 2.35, "rms_fermi_velocity_1e5_m_per_s": 3.12, "resistivity_times_mean_free_path_1e-16_ohm_m2": 29.6, "lowest_plasma_frequency_eV": 2.02, "highest_plasma_frequency_eV": 2.73, "resistivity_times_mean_free_path_along_best_axis_1e-16_ohm_m2": 23.0, "resistivity_times_mean_free_path_along_worst_axis_1e-16_ohm_m2": 36.5}, "structure": {"cell": {"a": 8.784, "b": 12.81, "c": 5.923, "beta": 106.28}, "sites": [["Ca", "2a", 0, 0, 0], ["Ca", "2a", 0.2621, 0, 0.5939], ["Ca", "4b", 0.1255, 0.2734, 0.7908], ["Ca", "4b", 0.3303, 0.365, 0.3739], ["Ca", "4b", 0.4293, 0.1359, 0.1908], ["Ir", "4b", 0.1336, 0.1848, 0.2972], ["Pd", "2a", 0.6261, 0, 0.9536]], "relaxed_in": "r²SCAN", "starting_structure": "a calculated one from the Alexandria database"}, "ground_state": {"method": "r²SCAN", "program": "dft", "energy_above_hull_meV_per_atom": 70, "magnetic_order": "none"}, "notes_on_the_results": {"notes": ["The plasma frequency is 2.73 eV at 6° from the normal to the ab plane, 2.23 along b and 2.02 at 6° from a, with a root mean square of 2.35. On their own k-mesh, these sums have 0.63 states per eV and atom at the Fermi level.", "The resistivity times λ is 23.0 × 10⁻¹⁶ Ω m² at 2° from the normal to the ab plane, 32.6 along b and 36.5 at 2° from a, with a harmonic mean of 29.6."]}, "run_times": {"this_property": ["r²SCAN single point with band energies, 5 runs (11 atoms, 150 k-points): from 26 s (bands at 74 k-points) to 62 s (bands at 534 k-points) on 16 vCPUs (Intel Xeon), summing to 4.0 min.", "BoltzTraP2, band interpolation and Boltzmann transport, 3 runs (11 atoms, 5 bands): from 2 s (214 irreducible k-points) to 4 s (534 irreducible k-points) on 4 vCPUs (AMD EPYC), summing to 9 s.", "Together these used 65 vCPU-minutes."]}}